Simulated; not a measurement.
{"formula": "SrCaSn2Br8", "space_group": "P2/m", "property": "electric field gradients and quadrupole couplings", "method": {"name": "r²SCAN+rVV10", "program": "dft", "known_error": "In our tests on 74 crystals, 83 quadrupole couplings of various elements lay typically 10% from the measured ones, and within 25% four times in five, though small ones can be far off."}, "notes": ["The gradients are for atoms at rest. Vzz is the tensor's principal value of largest size. A coupling is the size of eQVzz/h, for the isotope's tabulated quadrupole moment Q (Stone, IAEA, INDC(NDS)-0833, 2021). A site's number counts its element's sites in the structure's order.", "Spin–orbit coupling is left out, which can move the gradients at and beside Sn. In our tests it moved some heavy elements' by next to nothing, and Bi's in Bi₂Se₃ by over half.", "The remaining notes are on the crystal's structure and ground state.", "The gap of a halide in r²SCAN+rVV10 is typically 25 to 35% too narrow, by our tests."], "caution": "Some of these results are doubtful; see the notes after them.", "values": {"sites": {"Sr": {"Vzz_1e21_V_per_m2": -1.86, "asymmetry": 0.77, "isotope": "87Sr", "quadrupole_coupling_size_MHz": 13.7, "highest_NQR_line_MHz": 2.17}, "Ca": {"Vzz_1e21_V_per_m2": 0.58, "asymmetry": 0.74, "isotope": "43Ca", "quadrupole_coupling_size_MHz": 0.573, "highest_NQR_line_MHz": 0.116}, "Sn": {"Vzz_1e21_V_per_m2": -1.56, "asymmetry": 0.46}, "Br1": {"Vzz_1e21_V_per_m2": -15.0, "asymmetry": 0.16, "Vzz_axis": "at 85° to its shortest bond (to Sn)", "isotope": "79Br", "quadrupole_coupling_size_MHz": 112, "highest_NQR_line_MHz": 56.3}, "Br2": {"Vzz_1e21_V_per_m2": -17.4, "asymmetry": 0.24, "Vzz_axis": "at 74° to its shortest bond (to Ca)", "isotope": "79Br", "quadrupole_coupling_size_MHz": 130, "highest_NQR_line_MHz": 65.4}, "Br3": {"Vzz_1e21_V_per_m2": 13.6, "asymmetry": 0.81, "Vzz_axis": "towards a neighbouring Sn", "isotope": "79Br", "quadrupole_coupling_size_MHz": 101, "highest_NQR_line_MHz": 55.9}}}, "structure": {"cell": {"a": 6.672, "b": 8.855, "c": 7.015, "beta": 90.31}, "sites": [["Sr", "1a", 0, 0, 0], ["Ca", "1b", 0, 0.5, 0], ["Sn", "2l", 0.5, 0.2553, 0.5], ["Br", "2m", 0.2522, 0, 0.6421], ["Br", "2n", 0.2423, 0.5, 0.656], ["Br", "4o", 0.2497, 0.2611, 0.1482]], "relaxed_in": "r²SCAN+rVV10", "starting_structure": "a calculated one from the Alexandria database"}, "ground_state": {"method": "r²SCAN+rVV10", "program": "dft", "energy_above_hull_meV_per_atom": 51, "magnetic_order": "none"}, "notes_on_the_results": {"notes": ["By Löwdin's projections, Br1's p orbital along the axis of Vzz holds 1.91 electrons, and the two across it 1.75 each on average; Br2's p orbital along the axis of Vzz holds 1.92 electrons, and the two across it 1.75 each on average; Br3's p orbital along the axis of Vzz holds 1.72 electrons, and the two across it 1.87 each on average. These counts move charge from anions to cations, so they compare only between sites with like neighbours, and to about 0.03 electron. In our tests an imbalance of under 0.2 electron followed the gradient poorly.", "Where the asymmetry is near 1, Vzz's sign and axis say little."]}, "run_times": {"this_property": ["r²SCAN+rVV10 single point with electric field gradients (12 atoms, 96 k-points): 13 s on 16 vCPUs (Intel Xeon).", "r²SCAN+rVV10 single point (12 atoms, 96 k-points): 14 s on 16 vCPUs (Intel Xeon).", "Together these used 7.2 vCPU-minutes."]}}